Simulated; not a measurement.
{"material": "amorphous Si₁₆As₅Te₅₆Se₂₃", "family": "selector and phase-change alloys", "design": {"base": "Te", "second": "Se", "second_percent": 23, "third": "As", "third_percent": 5, "fourth": "Si", "fourth_percent": 16}, "nominal_atomic_percent": {"As": 5.0, "Se": 23.0, "Si": 16.0, "Te": 56.0}, "method": "A learned potential (a NEP) cooled 6 melts of about 100 atoms (starting temperature 1200 K) at 0.7 K/ps, under 0.3 GPa, and another, PET-MAD, annealed them. r²SCAN+rVV10 then relaxed each glass's atoms and volume at 0 K. The melts were cooled under a load, which was chosen to bring six trial glasses near their measured densities. So fast a quench leaves more disorder than a real glass has, and the composition may really crystallise or unmix. The cells were relaxed in r²SCAN+rVV10 at one k-point, without spin, first by VASP and then more tightly by our DFT code, which moved a cell's atoms by up to 1.52 Å. The density, the neighbours, the spectrum and HSE06's levels are our DFT code's, of the cells as it left them. The moduli, the formation energy and any dielectric constant are VASP's, of the cells as VASP had left them. A cell counts as relaxed if no force is over 0.15 eV/Å. A learned potential proposes how the ions follow a strain or a field, and directions in which it slides are pinned. That can leave one cell's modulus a fifth too high. The moduli are Voigt's averages, an upper bound. Neighbours are counted within 0.4 Å of the sum of their covalent radii but not across four-membered rings, and their means are over the atoms. The mean bond length averages each kind of bond's median. The formation energy is from the elements' crystals and molecules, whose runs had their own cutoff and k-meshes, with no correction. The electrons' responses are plain r²SCAN's. The spectrum is our DFT code's, of independent electrons on a 2×2×2 mesh, with the empty bands raised by HSE06's shift. Tauc's line is fitted where α is 100,000 to 400,000 per cm. The index is at 1550 nm, from that spectrum alone. The index leaves out the defects' absorption, below the Tauc gap or under 0.25 eV in r²SCAN. From that cut up to the foot of the range of Tauc's fit, or to 0.2 eV above the cut if that is higher, ε₂ is capped by a curve of Tauc's form, (1 − cut/E)², which is scaled to meet the spectrum there, so that ε₂ falls to zero with no step. That shape is a choice. The index's standard error holds the cut and the cap still. A nearly gapless cell's index can be a fifth from the others'. The gap between a cell's HSE06 levels is left out where its gap at Γ in r²SCAN+rVV10 is under 0.25 eV, as such a cell may have a lower state with spin. In plain r²SCAN the mean gap of the cells whose HSE06 gaps are given is 0.76 eV at Γ, but 0.66 eV on the spectrum's mesh, so a gap at Γ can overstate a cell's band gap.", "check_against_measurements": {"summary": "Against measurements on chalcogenide films and glasses, this method's mean error, and its root-mean-square error in a change, were: density 3% low and 4% (32 cases, and 1 with no value); Young's modulus 14% low and 20% (32 cases); index 7% high and 11% (18 cases); dielectric constant κ 4% high and 24% (8 cases, and 2 with no value); Tauc gap 22% low and 29% (27 cases). Over amorphous materials of all sorts, they were 1% high and 2% for 50 bond lengths, and 1% high and 13% for 53 coordination numbers. Between like materials the Tauc gap did no better than predicting no change. There were too few cases to judge dielectric constant κ. No formation energy or thermal conductivity was compared. The check didn't have the cap on the spectrum, or our DFT code's relaxation, spectra and levels, so the errors with those are untested.", "properties": {"density": {"bar": "met", "least_change_taken_as_resolved": "10%"}, "Young's modulus": {"bar": "missed, with an error in a change of 20%, against a bar of 13% and 44% for predicting no change", "least_change_taken_as_resolved": "22%"}, "refractive index": {"bar": "missed, with an error in a change of 11%, against a bar of 3.5% and 22% for predicting no change", "least_change_taken_as_resolved": "13%"}, "mean bond length": {"bar": "missed, with an error in a change of 2.7% among films, against a bar of 2% and 22% for predicting no change", "least_change_taken_as_resolved": "4%"}, "mean coordination number": {"bar": "missed, with an error in a change of 13% (15% among films), against a bar of 10% and 69% for predicting no change", "least_change_taken_as_resolved": "17%"}}, "failed": {"Tauc gap, between like materials": "an error in a change of 29%, against a bar of 9% and 24% for predicting no change"}}, "density_g_per_cm3": {"mean": 4.709, "standard_error": 0.018, "cells": 6}, "youngs_modulus_gpa": null, "refractive_index": {"mean": 3.313, "standard_error": 0.026, "cells": 6}, "tauc_gap_ev": {"mean": 0.931, "standard_error": 0.025, "cells": 6}, "mean_coordination": {"mean": 2.467, "standard_error": 0.01, "cells": 6}, "mean_bond_length_angstrom": {"mean": 2.556, "standard_error": 0.004, "cells": 6}, "formation_energy_ev_per_atom": {"mean": -0.06, "standard_error": 0.005, "cells": 6}, "reuss_lower_bound_on_youngs_modulus_gpa": null, "neighbours": {"As": {"As": {"number": 0.067, "median_distance_angstrom": 2.565}, "Se": {"number": 0.533, "median_distance_angstrom": 2.422}, "Si": {"number": 0.233, "median_distance_angstrom": 2.394}, "Te": {"number": 2.2, "median_distance_angstrom": 2.645}}, "Se": {"As": {"number": 0.116, "median_distance_angstrom": 2.422}, "Si": {"number": 1.746, "median_distance_angstrom": 2.293}, "Te": {"number": 0.13, "median_distance_angstrom": 2.639}}, "Si": {"As": {"number": 0.073, "median_distance_angstrom": 2.394}, "Se": {"number": 2.51, "median_distance_angstrom": 2.293}, "Te": {"number": 1.417, "median_distance_angstrom": 2.53}}, "Te": {"As": {"number": 0.196, "median_distance_angstrom": 2.645}, "Se": {"number": 0.054, "median_distance_angstrom": 2.639}, "Si": {"number": 0.405, "median_distance_angstrom": 2.53}, "Te": {"number": 1.518, "median_distance_angstrom": 2.801}}}, "spectrum": {"note": "Near and below the gap it includes the defect states that so fast a quench leaves. There one cell's transition can dominate, and so coarse a mesh can exaggerate it. Points that those lowest transitions dominate are left out.", "photon_energy_ev": [0.9, 1.4, 1.9, 2.4, 2.9, 3.4, 3.9], "epsilon_2": [1.214, 3.717, 7.027, 10.038, 10.854, 9.961, 8.454]}, "each_cells_hse06_gap_between_levels_at_gamma_ev": [null, 1.255, 1.099, 0.996, 1.043, null], "hse06_shift_of_the_spectrum_ev": 0.369, "each_cells_refractive_index": [3.212, 3.349, 3.39, 3.349, 3.291, 3.283], "notes_on_the_results": {"why_null": "Values of youngs_modulus_gpa and reuss_lower_bound_on_youngs_modulus_gpa that aren't known to be sound are left out.", "remarks": ["Cell 1 gave no response to a field. As VASP had left it, its gap in r²SCAN is under 0.25 eV, which is too narrow for a finite field.", "Cell 2 gave no response to a field. As VASP had left it, its Born charges missed their sum rule by over 0.1 e an atom, as a stalled run's can, and it is left out.", "Cell 4 gave no response to a field. As VASP had left it, its Born charges missed their sum rule by over 0.1 e an atom, as a stalled run's can, and it is left out.", "HSE06's highest filled and lowest empty levels at Γ may be a defect's.", "HSE06's shift is how much further apart it puts the six levels on each side of the gap, on average, than r²SCAN does.", "Tauc's line is fitted to the cells' mean r²SCAN spectrum of independent electrons, raised by HSE06's shift, where α is 100,000 to 400,000 cm⁻¹.", "The cells that have a spectrum have a mean density of 4.709 g/cm³.", "The index depends on the place and the shape of its cut. With a linear ramp from 0.2 eV below the cut to 0.2 eV above it, in place of the cap, it would be 3.398."]}, "run_times": ["melt and quench on a learned NEP in LAMMPS, and an anneal on PET-MAD-S 1.6, 6 runs (98 to 102 atoms): 902 to 1,329 s each on 4 vCPUs (AMD EPYC).", "r²SCAN+rVV10 relaxation in our DFT code, 6 runs (98 to 102 atoms): 333 to 971 s each on 8 vCPUs (AMD EPYC, Intel Xeon).", "r²SCAN optical spectrum and HSE06 levels in our DFT code, 6 runs (98 to 102 atoms): 124 to 307 s each on 16 vCPUs (AMD EPYC, Intel Xeon)."]}